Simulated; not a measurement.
{"formula": "LaRuGa", "space_group": "Pnma", "property": "relaxed structure and formation energy", "method": {"name": "r²SCAN", "program": "dft", "known_error": "On alloys and other crystals with few anions or none in our tests, it missed measured formation enthalpies by 0.05 eV per atom and volumes by 1.5% on average. Its competing phases and elements may have used any of our builds. Put on one zero, their energies agreed within 0.13 meV per atom in nine of ten, but about one magnetic run in fifty ended in another state."}, "notes": ["The hull is built from a list of measured and predicted phases of these elements, in the same method. Most of those were relaxed by a learned potential and then loosely by DFT, which in a few left the potential's cell as it was.", "In our tests the cohesive energies of 22 transition metals missed by 0.4 eV per atom on average, and a compound carries its elements' errors in proportion.", "The states at the Fermi level are averaged over about 0.1 eV.", "The formation energy is relative to double hcp La, hcp Ru and α-Ga."], "structure": {"cell": {"a": 7.329, "b": 4.066, "c": 8.273}, "sites": [["La", "4c", 0.0236, 0.25, 0.1917], ["Ru", "4c", 0.2785, 0.25, 0.8738], ["Ga", "4c", 0.15, 0.25, 0.5603]], "relaxed_in": "r²SCAN", "before_relaxation": {"source": "a guess, made by putting other elements into a known structure and scaling its cell", "space_group": "Pnma", "cell": {"a": 7.261, "b": 4.204, "c": 8.206}, "sites": [["La", "4c", 0.026, 0.25, 0.1861], ["Ru", "4c", 0.2729, 0.25, 0.8797], ["Ga", "4c", 0.1512, 0.25, 0.5664]]}}, "values": {"formation_energy_eV_per_atom": -0.502, "energy_above_hull_meV_per_atom": 99, "cohesive_energy_eV_per_atom": 4.86, "band_gap_eV": 0.0, "states_at_fermi_level_per_eV_per_atom": 0.56, "unenhanced_sommerfeld_coefficient_mJ_per_K2_per_mol_of_atoms": 1.31, "density_g_per_cm3": 8.34, "volume_Å3_per_atom": 20.55, "magnetic_order": "none", "dimensions_of_bonding": 3, "is_polar": false, "nearest_neighbours_Å": {"Ru–Ga": 2.61, "La–Ru": 2.92}, "neighbours": {"La": "5 Ru (2 at 2.92, 2 at 3.05 and 1 at 3.23 Å), 6 Ga at 3.16 to 3.44 Å and 4 La (2 at 3.78 and 2 at 3.79 Å)", "Ru": "4 Ga (2 at 2.61, 1 at 2.76 and 1 at 2.78 Å) and 5 La (2 at 2.92, 2 at 3.05 and 1 at 3.23 Å)", "Ga": "4 Ru (2 at 2.61, 1 at 2.76 and 1 at 2.78 Å), 6 La at 3.16 to 3.44 Å and 2 Ga at 3.16 Å"}, "lowest_mixture_of_other_formulas": [{"formula": "La3Ru4Ga4", "space_group": "I-43m", "share_of_atoms": 0.611, "formation_energy_eV_per_atom": -0.533, "structure_is_from": "Alexandria"}, {"formula": "La5Ru3Ga2", "space_group": "I2_13", "share_of_atoms": 0.278, "formation_energy_eV_per_atom": -0.526, "structure_is_by_analogy": true}, {"formula": "LaRuGa2", "space_group": "Pnma", "share_of_atoms": 0.111, "formation_energy_eV_per_atom": -0.643, "structure_is_from": "OQMD"}], "energy_above_that_mixture_meV_per_atom": 41}, "notes_on_the_results": {"notes": ["DFT reaches this structure both by itself and after a learned potential has taken the relaxation's first steps. No distortion of lower symmetry was looked for, except any that an order of spins or orbitals brings, so the crystal may be unstable against one.", "The crystal lies 99 meV per atom above another structure of this formula, one built by analogy with a form of LaScGa, in space group P4/nmm. That structure has a formation energy of −0.601 eV per atom and 23.0 Å³ per atom, and is listed with 6 atoms in its primitive cell. On its own mesh of k-points, that structure's gap is zero in r²SCAN.", "No lower state came from starting with parallel or opposed spins."]}, "run_times": {"relaxation_and_ground_state": ["The learned potential PET-MAD, first guess at the structure, which DFT may not use (12 atoms): 11 s on 4 vCPUs (AMD EPYC).", "r²SCAN single point, 9 runs (12 atoms): from 28 s (54 k-points, spin-polarised) to 1.9 min (144 k-points, spin-polarised, light settings) on 4 vCPUs (Intel Xeon), summing to 8.4 min.", "r²SCAN single point, 4 runs: from 21 s (12 atoms, 360 k-points) to 45 s (24 atoms, 96 k-points, spin-polarised, light settings) on 16 vCPUs (Intel Xeon), summing to 2.0 min.", "r²SCAN relaxation (12 atoms, 168 k-points, 6 steps): 28 s on 16 vCPUs (Intel Xeon).", "r²SCAN relaxation (12 atoms, 60 k-points, 4 steps): 27 s on 4 vCPUs (Intel Xeon).", "r²SCAN single point with band energies (12 atoms, 200 k-points, bands at 176 k-points): 17 s on 16 vCPUs (Intel Xeon).", "Together these used 81 vCPU-minutes."]}}